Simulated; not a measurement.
{"formula": "Cr2O(PO4)", "space_group": "C2/c", "property": "lattice thermal conductivity", "of": {"temperature_K": 600}, "method": {"name": "the phonons' Boltzmann equation with three-phonon, four-phonon and isotope scattering but none by spins, and wave-like tunnelling between branches, on forces from r²SCAN+U", "program": "The DFT code, phono3py 4.13 and FourPhonon 1.3, with our own scripts for the force constants", "known_error": "In our test of r²SCAN near 300 K on 7 crystals with such strongly damped phonons, it was typically a factor of 1.4 from the measured value, and mostly too low. None of those was a metal or a magnet, or held hydrogen."}, "notes": ["The crystal is taken as perfectly ordered, and any mixing of its elements on one kind of site, as in a solid solution, would usually lower the conductivity, and greatly if their masses differ widely.", "The conductivity is a mean over directions, for the perfect lattice as it is at 0 K, whether or not that survives to this temperature.", "The force constants were fitted to the forces in 86 randomly displaced supercells, with Born charges found by perturbation theory with PBEsol+U, on the crystal as relaxed in that, with a U of 2.8 eV on Cr.", "The forces are those of the antiferromagnetic state that was calculated, at 0 K. Heat that the spins carry is left out, and so is their scattering of phonons. That scattering would lower the lattice's part, above all where the spins are disordered. In our test at 300 K, MnF₂, MnO and MnTe, and NiO and Fe₂O₃ with a U, came out at 0.7 to 1.4 times their measured conductivities, but Cr₂O₃ at 3.4 times.", "The strongest bonds set the cubic forces' share, which says little of a loosely held atom.", "The carriers' medians are weighted by the heat that each mode carries, and that of the free path needn't be the product of the other two. These medians follow whichever modes still carry the heat, so more scattering can raise them.", "Branches are counted from the lowest at each wavevector.", "The phonons' mesh has 490 wavevectors, and a listed mode's share of the heat is that of all its equivalent wavevectors together. The modes nearest Γ also stand for the longer waves that the mesh misses, so their shares, and those of the lowest frequencies, depend on the mesh. The four-phonon rates are sampled at random, so the lifetime and share of a mode that is scattered mostly that way can be far off.", "Tunnelling between branches is in the conductivity, and is left out of the shares of the heat and of the medians.", "An element's sites are numbered in the order in which the structure lists them.", "The heat capacity and the diffusivity too are the vibrations' alone.", "Wavevectors q are in the reciprocal axes of the conventional cell.", "The remaining notes are on the crystal's structure and ground state.", "In our tests on oxides, the gap in r²SCAN with a U missed measured ones by 0.5 eV on average, and was about as often too wide as too narrow.", "r²SCAN+U can choose the wrong magnetic order, or give one to a crystal that really has none."], "caution": "Some of these results are doubtful; see the notes after them.", "structure": {"cell": {"a": 7.382, "b": 8.049, "c": 6.98, "beta": 120.32}, "sites": [["Cr", "4a", 0, 0, 0], ["Cr", "4c", 0.25, 0.25, 0], ["P", "4e", 0, 0.4021, 0.25], ["O", "4e", 0, 0.8639, 0.25], ["O", "8f", 0.0472, 0.2906, 0.1046], ["O", "8f", 0.1902, 0.4807, 0.8785]], "relaxed_in": "r²SCAN+U (U = 1 eV on Cr)", "starting_structure": "a calculated one from the Materials Project"}, "values": {"conductivity_W_per_m_K": 3.1, "conductivity_by_axis_W_per_m_K": {"a": 4.4, "b": 2.5, "c": 2.9}, "principal_conductivities_W_per_m_K": [2.4, 2.5, 4.4], "isotopically_pure_conductivity_W_per_m_K": 3.1, "conductivity_in_100_nm_grains_W_per_m_K": 2.8, "conductivity_by_axis_within_one_100_nm_grain_W_per_m_K": {"a": 3.9, "b": 2.3, "c": 2.6}, "frequency_below_which_heat_is_carried_in_100_nm_grains_cm-1": {"50%": 125, "90%": 347}, "percent_of_heat_by_the_lowest_three_branches_in_100_nm_grains": 46, "lattice_thermal_diffusivity_mm2_per_s": 0.96, "isochoric_heat_capacity_MJ_per_m3_K": 3.25, "heat_carriers": {"median_free_path_nm": 4.2, "median_speed_km_per_s": 3.5, "median_lifetime_ps": 1.3, "percent_of_heat_capacity_that_carries_half_the_heat": 1.6}, "frequency_below_which_heat_is_carried_cm-1": {"50%": 107, "90%": 322}, "percent_of_heat_by_frequency_cm-1": {"0 to 50": 21, "50 to 100": 28, "100 to 150": 16, "150 to 200": 12, "200 to 250": 7, "250 to 300": 6, "300 to 350": 3, "350 to 400": 2, "400 to 450": 1, "450 to 500": 1, "over 500": 4}, "percent_of_heat_by_branch": {"1": 22, "2": 23, "3": 8, "4": 5, "5": 5, "6": 3, "7 to 48": 33}, "modes_that_carry_the_most_heat": [{"branch": 1, "at": "q = (1/7, 0, −1/7)", "equivalent_wavevectors": 2, "frequency_cm-1": 36, "speed_km_per_s": 5.0, "lifetime_ps": 20, "percent_of_heat": 3.3}, {"branch": 2, "at": "q = (1/7, 0, 0)", "equivalent_wavevectors": 2, "frequency_cm-1": 33, "speed_km_per_s": 4.5, "lifetime_ps": 20, "percent_of_heat": 2.7}, {"branch": 1, "at": "q = (1/7, 0, 0)", "equivalent_wavevectors": 2, "frequency_cm-1": 32, "speed_km_per_s": 4.3, "lifetime_ps": 18, "percent_of_heat": 2.1}, {"branch": 2, "at": "q = (1/7, 1/5, 0)", "equivalent_wavevectors": 4, "frequency_cm-1": 52, "speed_km_per_s": 4.6, "lifetime_ps": 7.8, "percent_of_heat": 2.1}, {"branch": 2, "at": "q = (0, 1/5, 0)", "equivalent_wavevectors": 2, "frequency_cm-1": 39, "speed_km_per_s": 4.6, "lifetime_ps": 11, "percent_of_heat": 1.9}, {"branch": 2, "at": "q = (0, 1/5, 1/7)", "equivalent_wavevectors": 4, "frequency_cm-1": 52, "speed_km_per_s": 4.8, "lifetime_ps": 6.4, "percent_of_heat": 1.9}, {"branch": 2, "at": "q = (1/7, 0, −1/7)", "equivalent_wavevectors": 2, "frequency_cm-1": 36, "speed_km_per_s": 4.6, "lifetime_ps": 13, "percent_of_heat": 1.8}, {"branch": 3, "at": "q = (0, 0, 1/7)", "equivalent_wavevectors": 2, "frequency_cm-1": 56, "speed_km_per_s": 7.0, "lifetime_ps": 4.5, "percent_of_heat": 1.5}], "heat_capacity_weighted_anharmonic_linewidth_percent_of_frequency": 4.2, "cubic_forces_at_classical_thermal_displacements_percent_of_harmonic": 20, "four_phonon_percent_of_heat_carrying_phonons_scattering": 33, "tunnelling_percent_of_conductivity": 23}, "ground_state": {"method": "r²SCAN+U", "program": "dft", "energy_above_hull_meV_per_atom": 40, "magnetic_order": "antiferromagnetic"}, "notes_on_the_results": {"notes": ["The direction of the lowest principal value lies 1° from the normal to a and b.", "The conductivity would be 62% higher without four-phonon scattering, and unchanged in the relaxation-time approximation.", "Our own correction for the longest sound waves, which phono3py's mesh samples poorly, gives 9% of the conductivity.", "The grains' walls are taken to scatter every phonon. The conductivity in grains includes 0.72 W/(m K) of tunnelling, which was calculated again with the walls' scattering added to the modes' widths. The values by axis within one grain include tunnelling.", "Tunnelling isn't calculated again for the mean values without four-phonon scattering and with one isotope of each element, but is held at 0.72 W/(m K).", "By the fitted force constants, the lowest optical mode at Γ is 77 cm⁻¹, with 98% of its kinetic energy on O (51% on O2 and 46% on O3); and the lowest mode of the waves that double the cell, at q = (1/2, 1/2, 0), is 72 cm⁻¹, with 74% of its kinetic energy on O (42% on O2 and 31% on O3) and 23% on Cr (17% on Cr1). A mode can be low because its atoms are heavy, so these shares needn't show which atom is held most loosely.", "At 600 K its phonons are strongly damped. Heat then also shifts their frequencies, which is left out, and can change the value by a third or more.", "A separate calculation of its harmonic spectrum, by frozen waves, found no imaginary mode at its own wavevectors."]}, "run_times": {"this_property": ["Drawing of randomly displaced supercells: 2 s on 4 vCPUs (AMD EPYC).", "r²SCAN+U single point, 79 runs (spin-polarised): from 48 s (48 atoms, 12 k-points) to 12 min (80 atoms, 12 k-points) on 4 vCPUs, summing to 4.0 h.", "r²SCAN+U single point, 7 runs (80 atoms, spin-polarised): from 29 s (9 k-points) to 93 s (24 k-points) on 16 vCPUs, summing to 7.7 min.", "r²SCAN+U single point, 4 runs (spin-polarised): from 4 s (80 atoms, 2×2×2 k-mesh) to 4 s (64 atoms, 12 k-points) on one H100 GPU, summing to 16 s.", "PBEsol+U single point, 5 runs (16 atoms, spin-polarised): from 6 s (32 k-points, light settings) to 28 s (200 k-points) on 4 vCPUs, summing to 61 s.", "PBEsol+U search for the lowest filling of the orbitals, 2 runs (16 atoms, 18 k-points, spin-polarised, light settings): 4 to 7 s each on 4 vCPUs.", "PBEsol+U relaxation (16 atoms, 60 k-points, spin-polarised, 7 steps): 55 s on 4 vCPUs (Intel Xeon Platinum 8488C).", "PBEsol+U single point with band energies (16 atoms, 200 k-points, bands at 149 k-points, spin-polarised): 4 s on one H100 GPU.", "PBEsol+U single point with band energies (16 atoms, 200 k-points, bands at 82 k-points, spin-polarised): 51 s on 4 vCPUs (Intel Xeon 6975P-C).", "PBEsol+U DFPT permittivity and Born charges with their ground state (16 atoms, 147 k-points, 256-point k-mesh for the field's response in a reduced basis, spin-polarised): 2.7 min on 16 vCPUs (AMD EPYC).", "phono3py and FourPhonon, phonon Boltzmann transport with three-phonon scattering and randomly sampled four-phonon processes, after a fit of force constants to given forces (16 atoms, 490 three-phonon q-points): 6.8 min on 16 vCPUs (AMD EPYC).", "Together these used 21 vCPU-hours and 20 s of an H100."]}}